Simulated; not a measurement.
{"formula": "YAuZnGa2", "space_group": "I-4m2", "property": "Mössbauer parameters", "of": {"nucleus": "197Au"}, "method": {"name": "r²SCAN", "program": "dft", "known_error": "Those of linear gold(I) were 11 to 38% too small, and those of square-planar gold(III) up to 1.9 mm/s off, most of all where the measured one is near zero."}, "notes": ["Spin–orbit coupling is left out, which can move the gradients at and beside Au. In our tests it moved some heavy elements' by next to nothing, and Bi's in Bi₂Se₃ by over half.", "The line was fitted to shifts from −1.47 to +2.45 mm/s, so one outside that range may be further off."], "structure": {"cell": {"a": 4.182, "c": 10.672}, "sites": [["Y", "2a", 0, 0, 0], ["Au", "2c", 0, 0.5, 0.25], ["Zn", "2d", 0, 0.5, 0.75], ["Ga", "4e", 0, 0, 0.3877]], "relaxed_in": "r²SCAN", "starting_structure": "a calculated one from the Alexandria database"}, "values": {"sites": {"Au": {"isomer_shift_mm_per_s": null, "quadrupole_splitting_mm_per_s": -0.9, "Vzz_1e21_V_per_m2": -8.44, "asymmetry": 0, "Vzz_axis": "along c"}}}, "ground_state": {"method": "r²SCAN", "program": "dft", "energy_above_hull_meV_per_atom": 5, "magnetic_order": "none"}, "notes_on_the_results": {"notes": ["The parameters are for atoms at rest. Velocities are for the γ ray of 77.3 keV. The splitting has the sign of eQVzz, for the ground level's tabulated quadrupole moment Q of +547 mb (Stone, IAEA, INDC(NDS)-0833, 2021).", "At Au the isomer shift comes out as +3.06 mm/s.", "By Löwdin's projections in the DFT code, Au's d orbitals hold 9.59 electrons, and dxy + dx²−y² − (dxz + dyz)/2 − dz² is +0.04, with z along the axis of Vzz. These counts move charge from anions to cations, so they compare only between sites with like neighbours, and to about 0.03 electron. A positive imbalance makes Vzz more positive, but uneven p orbitals, which aren't counted, often outweigh it.", "The isomer shift is against a source in Pt, from the density at the nucleus by a straight line that is fitted to the measured shifts of 12 sites. It misses those by nearly a fifth of their range, so the shift isn't given as a value."]}, "run_times": {"this_property": ["r²SCAN single point with electric field gradients (5 atoms, 4,608 k-points): 63 s on 4 vCPUs (Intel Xeon).", "r²SCAN single point with electric field gradients on a coarser k-mesh as a check (5 atoms, 1,944 k-points): 27 s on 4 vCPUs (Intel Xeon).", "r²SCAN single point (5 atoms, 972 k-points): 20 s on 4 vCPUs (AMD EPYC).", "Together these used 7.3 vCPU-minutes."]}}